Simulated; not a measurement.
{"formula": "Ba2GaGe", "space_group": "Amm2", "property": "orbital make-up of the electronic states", "method": {"name": "r²SCAN, with Löwdin's projections of the states", "program": "our DFT code", "known_error": "In our tests on 61 crystals, our DFT code and VASP agreed within 0.05 eV on a centre and 1 point on a share nine times in ten, but another choice of orbitals often changes a share by 10 to 60% of itself, and typically moves a centre by 0.1 eV, or by 0.3 for an early metal's d and 0.7 for a metal's p."}, "notes": ["Our DFT code projects the states on free atoms' orbitals, made orthogonal by Löwdin's method, and our own script averages over energy, so counts and shares are approximate.", "A shell's centre is the mean energy of the middle 80% of its filled states, over all its element's atoms, and its marks are the means around their 10% and 90% points. Its count includes its share of the bonds, so a formally empty shell has one too.", "Energies are from the Fermi level, and states are counted down to −17 eV. A shell may have gaps between its marks, so its centre is a mean and needn't be a level. Weight in a distant band can pull a mark far out, and the centre too.", "Densities of states are of both spins, and are converged to about 5%, except beside narrow peaks and in dips. Those at the Fermi level are averaged over about 0.1 eV, so beside a steep edge they take in its tail.", "The rest of the states lies in shells that aren't named, such as most elements' outer s, or in no orbital, as between the atoms. Most metals' empty p shells aren't projected on, so their neighbours' counts and shares take in part of that weight.", "The empty d shell of Ba is projected on for the shares, and not for the counts.", "The d shell of Ba is wide enough to take in part of the neighbours' states, so its weight at the Fermi level can be too high.", "These states are calculated without spin–orbit coupling, which would split Ba 5p."], "caution": "The crystal's structure or ground state is in some doubt; see the notes after the results.", "structure": {"cell": {"a": 4.371, "b": 5.004, "c": 12.547}, "sites": [["Ba", "2a", 0, 0, 0], ["Ba", "2b", 0.5, 0, 0.277], ["Ga", "2a", 0, 0, 0.6984], ["Ge", "2b", 0.5, 0, 0.5768]], "relaxed_in": "r²SCAN", "starting_structure": "a calculated one from the Open Quantum Materials Database"}, "values": {"filled_shells": {"Ba 5p": {"electrons_per_atom": 6.0, "centre_eV": -14.05, "lower_mark_eV": -14.3, "upper_mark_eV": -13.8}, "Ga 4s": {"electrons_per_atom": 1.5, "centre_eV": -5.73, "lower_mark_eV": -8.6, "upper_mark_eV": -3.2}, "Ga 4p": {"electrons_per_atom": 2.7, "centre_eV": -1.79, "lower_mark_eV": -8.2, "upper_mark_eV": -0.4}, "Ge 4s": {"electrons_per_atom": 1.6, "centre_eV": -7.78, "lower_mark_eV": -8.8, "upper_mark_eV": -4.5}, "Ge 4p": {"electrons_per_atom": 3.7, "centre_eV": -1.61, "lower_mark_eV": -5.2, "upper_mark_eV": -0.6}}, "states_at_the_fermi_level_per_eV_per_atom": 0.4, "mean_states_per_eV_per_atom_in_ranges_from_the_fermi_level": {"−1.5 to 0 eV": 0.74, "−0.3 to 0 eV": 0.32, "0 to 0.3 eV": 0.58, "0 to 1.5 eV": 0.71}, "shares_at_the_fermi_level_percent": {"Ba 5d": 54, "Ga 4p": 30, "Ge 4p": 9, "Ga 4s": 1, "the rest": 6}, "states_at_the_fermi_level_per_eV_per_atom_of_its_element": {"Ba 5d": 0.43, "Ga 4s": 0.014, "Ga 4p": 0.48, "Ge 4s": 0.004, "Ge 4p": 0.14}}, "ground_state": {"method": "r²SCAN", "program": "our DFT code", "energy_above_hull_meV_per_atom": 33, "magnetic_order": "ferromagnetic", "kind_of_order_is_decided_in_this_method": false}, "notes_on_the_results": {"notes": ["Within 1.5 eV of the Fermi level the density of states, per eV and atom and averaged over about 0.1 eV, is highest (1.19) at −0.65 eV. It stays above half of that from −2.18 to −0.43 eV, which reaches beyond those 1.5 eV. Within 1.5 eV of the Fermi level it is lowest (0.31) at −0.20 eV.", "The remaining notes are on the crystal's structure and ground state.", "The magnetic order is undecided, since no order with opposed spins was tried. DFT often gives a metal weak moments that the real one lacks, so this one's may not be real."]}, "run_times": {"this_property": ["Our DFT code, r²SCAN single point with density of states, 2 runs (4 atoms, 8×8×8 k-mesh, 2,940-point k-mesh for the density of states, spin-polarised): 57 to 62 s each on 16 vCPUs (AMD EPYC).", "Of these, the runs added for the analysis of the shells (methods run: r²SCAN) used 15 vCPU-minutes.", "Of these, the runs added for the analysis of the Fermi level (methods run: r²SCAN) used 17 vCPU-minutes.", "A calculation may also rest on runs that weren't added for it."]}}